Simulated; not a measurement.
{"what": "The least recoil energy that knocks Ta off a surface, as in sputtering and in the ion step of plasma atomic layer etching", "surface": "bare θ-TaN(0001), ending in Ta", "kick": "It's given to the Ta atom, along the outward normal.", "series": "Other records change the material, its ending, the modifier, its coverage, the kicked atoms or the angle.", "method": "Born–Oppenheimer molecular dynamics in plane-wave PAW DFT, with r²SCAN in VASP, a cutoff of 400 eV and no dipole correction. It has a shifted 2×2 mesh, Gaussian smearing of 0.2 eV, whose free energy it follows, and the PAW files N and Ta_pv.", "search": "The kicked atoms are given one common velocity, and the rest start still, at 0 K. Velocity Verlet moves them on VASP's forces, with no thermostat and a time step that keeps each move under about 0.1 Å. As bonds stretch, the electrons are solved again from spin-polarised starts, and a lower state is taken. A trial near the threshold then goes back to about where that state became the lower. The energy that it still gains is added to the outward motion of the kicked atoms and their ligands. A trial ends once the leading atom has turned back, or has come clear, with whatever it carries, by 2.5 Å more than the covalent radii's sum and at least 4 Å, or by 0.8 Å less once it's over the whole slab and pulled by under 0.2 eV/Å. One that does neither in 1.6 ps or 700 steps, or that nears the slab's next image, counts as not leaving. One that is clear counts as leaving if it has energy to spare. That is its kinetic energy along the normal, less the binding that remains and the numerical drift of the total energy, of which a hot molecule, or one with atoms that weren't kicked, is charged only its rise's share. The binding comes from the slab and the fragment calculated apart, each neutral and as it stands. Kicks are tried until one that takes it off and one that doesn't lie within 6%. That assumes that a stronger kick never does less, which can fail where the atom runs into others or can take them with it.", "limits": "This is one site and one direction, and counts only the first flight. What leaves is taken to be neutral, and the electrons stay in their lowest state that was found. Their total spin is free to change, which a real flight may be too quick for, and would then cost more. There are no vibrations, which would spread the threshold, and no spin–orbit coupling, which would lower it for a heavy open-shell atom. It isn't the ion energy at which sputtering begins, since an ion passes on only part of its energy, and that has to be turned outwards.", "check_against_measurements": "Three thresholds in r²SCAN were checked against electron-beam damage. A threshold's largest part is the energy to free an atom, which was checked by 24 elements' cohesive energies, without zero-point or spin–orbit terms. In r²SCAN those are a mean of 0.36 eV (6%) off, and the differences between elements 0.51 eV (25%), of which 94% have the right sign. The three thresholds meet the marks that were set beforehand, and those differences miss theirs, of 20%. Neither check has a surface of this sort, so it's unchecked.", "slab": "Ta₄₈N₃₆, over 89 Å². The slab was cut from the bulk crystal, with 7 atomic layers, and Ta outermost on both sides. The lowest 3 are held at the bulk's places. θ-TaN has the structure of WC, and isn't the usual hexagonal phase, ε. Barrier films are mostly cubic or amorphous. A search found a rearranged form of the unmodified surface that r²SCAN+rVV10 puts 2.94 eV a cell lower, which wasn't used. Its lattice is r²SCAN+rVV10's, from our DFT code. Its free atoms were relaxed in r²SCAN in VASP, to a largest force of 0.03 eV/Å.", "threshold_in_r²SCAN": {"no_threshold": "The search was stopped unfinished, for want of computing time. A kick of 11.82 eV took the Ta off, as Ta. The threshold may be much lower."}, "the_kicked_atoms": {"about": "In r²SCAN, before the kick. Bonds are judged by distance, up to 1.25 times the covalent radii's sum, but none is counted between a compound's cations, and only one for an H on a non-metal. Bader's charges scatter by about 0.1 e between like atoms.", "kicked_mass_Da": 180.9, "depth_of_the_Ta_under_the_highest_atom_Å": 0.0, "bonds_to_the_rest_Å": {"Ta–N": [2.24, 2.24, 2.25]}, "Bader_charges_e": {"the_kicked_Ta": 0.77, "mean_of_the_atoms_that_hold_it": {"N": -1.59}}}, "frozen_removal_energy": {"about": "The energy to take the kicked atoms far away with every atom frozen, theirs and the slab's, as single points on the r²SCAN structure. The slab and the free atoms are each neutral, and each the lowest that a few starting spins led to. The other methods start from r²SCAN's electronic states, and only rVV10 has long-range dispersion. Nothing relaxes, so it's more than a desorption energy.", "eV": {"r²SCAN": 10.61, "r²SCAN+rVV10": 11.02, "PBEsol": 11.81, "RPBE": 9.74}, "the_methods": "agree that it costs energy", "spread_eV": 2.07, "spread_%_of_r²SCAN's": 19.5, "moments_in_r²SCAN_μB": {"free Ta": 3, "the slab that is left": 0.0}}, "trials_in_r²SCAN": [{"kick_eV": 11.82, "outcome": "Ta leaves", "after_fs": 305, "steps_calculated": 110, "highest_rise_Å": 5.09, "kinetic_energy_along_the_normal_eV": 0.58, "binding_that_remains_eV": 0.15, "spare_eV": 0.51, "gained_by_changes_of_spin_state_eV": 0.03, "drift_of_the_total_energy_%_of_the_kick": -0.7}, {"kick_eV": 15.16, "outcome": "Ta leaves", "after_fs": 185, "steps_calculated": 71, "highest_rise_Å": 5.12, "kinetic_energy_along_the_normal_eV": 4.01, "binding_that_remains_eV": 0.18, "spare_eV": 3.98, "gained_by_changes_of_spin_state_eV": 0.08, "drift_of_the_total_energy_%_of_the_kick": -1.0}], "the_slowest_flight_that_left": {"about": "In r²SCAN, after the kick of 11.82 eV. The rise, the kinetic energy and the pull are along the normal, for the centre of mass of the kicked atoms with any ligands that hung on them, less any that have broken away. Their moment is that within the PAW spheres, which hold only part of it.", "columns": ["fs", "rise_Å", "kinetic_energy_eV", "the_cell's_potential_energy_eV", "pull_back_eV_per_Å", "moment_μB"], "rows": [[15.67, 0.54, 10.1, 1.69, 4.79, 0.0], [32.45, 1.06, 8.26, 3.39, 1.56, 0.81], [49.29, 1.55, 7.68, 3.61, 1.72, 1.51], [66.13, 2.02, 6.44, 4.68, 3.36, 1.83], [88.59, 2.56, 4.49, 6.93, 3.52, 2.13], [111.04, 3.0, 3.01, 8.3, 2.99, 2.32], [144.72, 3.53, 1.75, 9.31, 1.77, 2.46], [184.02, 4.0, 1.11, 9.7, 1.0, 2.45], [237.35, 4.52, 0.75, 10.44, 0.4, 2.21], [296.3, 5.02, 0.6, 10.34, 0.24, 2.19]], "hardest_pull_eV_per_Å": 4.79, "at_a_rise_of_Å": 0.54, "as_Ta_comes_clear": {"angle_from_the_normal_deg": 1, "kinetic_energy_of_its_sideways_motion_eV": 0.0, "kinetic_energy_of_the_slab_eV": 0.69, "largest_move_of_an_atom_of_the_slab_Å": 0.24}}, "tests_of_the_method": {"The frozen removal energy in r²SCAN on a shifted 3×3 mesh": {"eV": 10.63, "difference_eV": 0.02, "difference_%": 0.2}}, "structure": {"about": "In Å, with atoms counted from 0.", "cell": [[10.15, 0.0, 0.0], [-5.075, 8.79, 0.0], [0.0, 0.0, 22.6]], "symbols": ["Ta", "Ta", "Ta", "Ta", "Ta", "Ta", "Ta", "Ta", "Ta", "Ta", "Ta", "Ta", "N", "N", "N", "N", "N", "N", "N", "N", "N", "N", "N", "N", "Ta", "Ta", "Ta", "Ta", "Ta", "Ta", "Ta", "Ta", "Ta", "Ta", "Ta", "Ta", "N", "N", "N", "N", "N", "N", "N", "N", "N", "N", "N", "N", "Ta", "Ta", "Ta", "Ta", "Ta", "Ta", "Ta", "Ta", "Ta", "Ta", "Ta", "Ta", "N", "N", "N", "N", "N", "N", "N", "N", "N", "N", "N", "N", "Ta", "Ta", "Ta", "Ta", "Ta", "Ta", "Ta", "Ta", "Ta", "Ta", "Ta", "Ta"], "positions": [[-2.537, 4.395, 2.0], [-2.537, 7.325, 2.0], [0.0, 0.0, 2.0], [0.0, 2.93, 2.0], [0.0, 5.86, 2.0], [2.537, 1.465, 2.0], [2.537, 4.395, 2.0], [2.537, 7.325, 2.0], [5.075, 0.0, 2.0], [5.075, 2.93, 2.0], [5.075, 5.86, 2.0], [7.612, 1.465, 2.0], [-1.692, 5.86, 3.44], [3.383, 0.0, 3.44], [0.846, 1.465, 3.44], [0.846, 4.395, 3.44], [0.846, 7.325, 3.44], [3.383, 2.93, 3.44], [3.383, 5.86, 3.44], [8.458, 0.0, 3.44], [5.921, 1.465, 3.44], [5.921, 4.395, 3.44], [-4.229, 7.325, 3.44], [-1.692, 2.93, 3.44], [-2.537, 4.395, 4.88], [-2.537, 7.325, 4.88], [0.0, 0.0, 4.88], [0.0, 2.93, 4.88], [0.0, 5.86, 4.88], [2.537, 1.465, 4.88], [2.537, 4.395, 4.88], [2.537, 7.325, 4.88], [5.075, 0.0, 4.88], [5.075, 2.93, 4.88], [5.075, 5.86, 4.88], [7.612, 1.465, 4.88], [-1.692, 5.86, 6.329], [3.383, 0.0, 6.329], [0.846, 1.465, 6.329], [0.846, 4.395, 6.329], [0.846, 7.324, 6.329], [3.383, 2.93, 6.329], [3.383, 5.86, 6.329], [8.458, -0.001, 6.329], [5.92, 1.465, 6.329], [5.92, 4.395, 6.329], [-4.229, 7.324, 6.329], [-1.692, 2.93, 6.329], [-2.537, 4.396, 7.784], [-2.537, 7.326, 7.783], [0.001, 0.002, 7.783], [0.001, 2.931, 7.783], [0.001, 5.861, 7.783], [2.538, 1.466, 7.783], [2.538, 4.396, 7.784], [2.538, 7.326, 7.783], [5.076, 0.002, 7.783], [5.076, 2.931, 7.783], [5.076, 5.861, 7.783], [7.613, 1.466, 7.783], [-1.692, 5.86, 9.199], [3.383, 0.0, 9.199], [0.845, 1.465, 9.199], [0.846, 4.395, 9.199], [0.846, 7.325, 9.199], [3.383, 2.93, 9.2], [3.383, 5.86, 9.2], [8.458, 0.0, 9.2], [5.921, 1.465, 9.199], [5.921, 4.395, 9.2], [-4.229, 7.325, 9.199], [-1.692, 2.93, 9.199], [-2.539, 4.393, 10.672], [-2.539, 7.323, 10.671], [-0.001, -0.002, 10.672], [-0.002, 2.928, 10.671], [-0.001, 5.858, 10.671], [2.536, 1.463, 10.672], [2.536, 4.393, 10.672], [2.536, 7.323, 10.672], [5.074, -0.002, 10.672], [5.073, 2.928, 10.672], [5.074, 5.858, 10.672], [7.611, 1.463, 10.672]], "held_atoms": [0, 1, 2, 3, 4, 5, 6, 7, 8, 9, 10, 11, 12, 13, 14, 15, 16, 17, 18, 19, 20, 21, 22, 23, 24, 25, 26, 27, 28, 29, 30, 31, 32, 33, 34, 35], "kicked_atoms": [72], "direction_of_the_kick": [0, 0, 1], "moves_of_over_0.2_Å_by_the_end_of_the_trial_at_11.82_eV": {"Ta 48": [0.0, 0.0, 0.24], "Ta 72": [-0.02, -0.01, 5.09]}}, "run_times": ["r²SCAN relaxation in VASP (84 atoms): 2,157 s on 32 vCPUs (AMD EPYC).", "single point in VASP (r²SCAN), 6 runs (83 to 84 atoms): 411 to 5,709 s each on 32 vCPUs (AMD EPYC).", "single points of a free atom or molecule in VASP, in several spin states (r²SCAN) (1 atoms): 1,323 s on 16 vCPUs (AMD EPYC).", "a leg of a r²SCAN trajectory in VASP, 18 runs (84 atoms): 3,738 to 11,568 s each on 32 vCPUs (AMD EPYC, Intel Xeon).", "single points in VASP (r²SCAN, r²SCAN+rVV10, PBEsol, RPBE), 2 runs (83 to 84 atoms): 509 to 670 s each on 32 vCPUs (Intel Xeon).", "single points of a free atom or molecule in VASP, in several spin states (r²SCAN, r²SCAN+rVV10, PBEsol, RPBE) (1 atoms): 979 s on 16 vCPUs (AMD EPYC).", "r²SCAN single point in VASP, with Bader's charges by critic2 (84 atoms): 321 s on 32 vCPUs (AMD EPYC)."]}